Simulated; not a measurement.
{"formula": "Li3NbO4", "space_group": "P2/c", "property": "point defect", "of": {"defect": "interstitial O"}, "method": {"name": "HSE06 supercell at one k-point, with the atoms held where r²SCAN left them after a search in PBEsol, and corrected for its size", "program": "VASP 6.6.1, with our DFT code for the band gap and the permittivities, and pydefect 0.10.1 for the correction"}, "notes": ["Charges from +4 to −2 were calculated, in a supercell of 96 atoms whose images lie 9.8 Å apart. There, at one mean-value k-point, away from Γ, VASP relaxed 25 defect structures with PBEsol, and then, with r²SCAN, the best at each charge that the defect held. A relaxation stops, often at its first step in the second functional, once it is predicted to gain under 4 meV more in the first or 8 meV in the second, and that gain is counted. One that runs out of steps may have up to 50 meV left. The size correction (after Kumagai and Oba) uses a static permittivity of 15 to 29 by axis.", "Each charge's spin was chosen at a k-point that splits degenerate levels, and in PBEsol unless another came close there, so a higher one may be the true one. Only its likeliest places were calculated, so a lower one may have been missed. Only the nearest neighbours are listed, so longer bonds may be left out.", "The remaining notes are on the crystal's structure and ground state.", "In a wide-gap oxide of Ti, V, Nb, Ta, Mo or W, the gap in r²SCAN is typically 0 to 15% below the measured edge of absorption, by our tests."], "caution": "Some of these results are doubtful; see the notes after them.", "values": {"host_band_gap_eV": 5.48, "stable_charges": null, "transition_levels": [{"charges": "+3/+1", "above_valence_band_eV": 0.71, "below_conduction_band_eV": 4.77}, {"charges": "+1/0", "above_valence_band_eV": 1.17, "below_conduction_band_eV": 4.31}, {"charges": "0/-2", "above_valence_band_eV": 3.63, "below_conduction_band_eV": 1.85}]}, "structure": {"cell": {"a": 5.11, "b": 6.009, "c": 5.109, "beta": 108.78}, "sites": [["Li", "2e", 0, 0.0884, 0.25], ["Li", "2e", 0, 0.6283, 0.25], ["Li", "2f", 0.5, 0.8713, 0.25], ["Nb", "2f", 0.5, 0.3416, 0.25], ["O", "4g", 0.257, 0.136, 0.0172], ["O", "4g", 0.2749, 0.3901, 0.4976]], "relaxed_in": "r²SCAN", "starting_structure": "a calculated one from the Open Quantum Materials Database"}, "ground_state": {"method": "r²SCAN", "program": "our DFT code", "energy_above_hull_meV_per_atom": 6, "magnetic_order": "none"}, "notes_on_the_results": {"notes": ["VASP then ran HSE06 on eight of the defect's structures and on the perfect cell, with the atoms held. Those are the states that were stable in r²SCAN or might become so, and the hybrid hasn't tested any other charge. The valence-band top is the perfect cell's highest level, moved by r²SCAN's step from its k-point to the true top, and the gap of 5.5 eV is HSE06's by our DFT code.", "The study in r²SCAN has these doubts. A separate search, for the crystal's doping limits, found this defect lower, with a formation energy at the valence-band top of 14.81 eV at a charge of −3. So which charges are stable isn't settled, nor is any level or energy that this undercuts. The hybrid ran only on its structures, so a level beside a charge of −3 isn't settled here either.", "As the Fermi level rises through the gap, the defect's charge seems to go from +3 to +1, then 0, then −2. (+3/+1) lies 0.71 eV above the valence-band top and 4.77 eV below the conduction-band bottom. It takes more than one electron at once (negative U), and there the charge +2 lies 0.14 eV higher. (+1/0) lies 1.17 eV above the valence-band top and 4.31 eV below the conduction-band bottom. (0/−2) lies 3.63 eV above the valence-band top and 1.85 eV below the conduction-band bottom. It takes more than one electron at once (negative U), and there the charge −1 lies 0.56 eV higher.", "Counting from the valence-band top, the study from r²SCAN's energies, in the same gap, has (+4/+3) at 0.15 eV; (+3/+2) at 0.55 eV; (+2/+1) at 0.92 eV; (+1/0) at 1.25 eV; (0/−2) at 3.62 eV.", "At a charge of −2, it has 2 Li at 1.83 Å, 2 Nb at 2.02 Å and 1 O at 2.19 Å. At a charge of 0, it has 1 O at 1.48 Å. At a charge of +1, with one unpaired electron and 84% of the atoms' spin on two O, it has 1 O at 1.34 Å. At a charge of +3, with one unpaired electron and 78% of the atoms' spin on three O, it has 2 O at 1.36 to 1.41 Å.", "At a charge of +2, HSE06 leaves a force of 2.3 eV/Å, net of any in the perfect cell, on an atom of a localised state that misses being stable by 0.14 eV, so that state might gain up to some tenths of an eV by relaxing.", "In the study in r²SCAN, the last hole at a charge of +3 is bound hardly more deeply, if at all, than one that traps itself in the perfect crystal, which gains 0.72 eV with its self-interaction avoided. So it may belong or pass to the host, and that charge may not be stable. In such a compound of Nb, HSE06's gap may be too wide as well as too narrow, and the levels' depths err with it.", "The remaining notes are on the crystal's structure and ground state.", "The crystal lies 6 meV per atom above another structure of this formula, a measured one (COD 2009724) in space group I-43m."], "on_the_method": {"known_error": "This sort of defect wasn't checked systematically, but donors' levels deeper than 0.1 eV were 0.3 eV from measured ones on average, and anion vacancies' 0.5 eV."}}, "run_times": {"this_property": ["Our DFT code, r²SCAN single point (16 atoms, 60 k-points): 5 s on 4 vCPUs (Intel Xeon).", "Our DFT code, HSE06 single point with band energies (16 atoms, 45 k-points, bands at 6 k-points): 29 s on 16 vCPUs (AMD EPYC).", "Our DFT code, r²SCAN single point with band energies (16 atoms, 144 k-points, bands at 4 k-points): 9 s on 4 vCPUs (Intel Xeon).", "Our DFT code, r²SCAN DFPT Γ-point phonons, permittivity and Born charges with their ground state (16 atoms, 60 k-points, further k-points of its own for the field's response): 24 s on 16 vCPUs (AMD EPYC).", "pydefect, finite-size charge corrections, 41 runs: 2 to 10 s each on 4 vCPUs, summing to 2.2 min.", "Its runs, timed or not, include those on the perfect crystal, and the semilocal search for the defect's structures."]}}